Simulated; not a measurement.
{"molecule": "Si(SiH3)", "what": "The cross section and rate for the ionisation of (silyl)silicon by electrons, with its polarisability, in the gas", "formula": "H3Si2", "ligands": {"SiH3": "silyl"}, "about": "Each species is calculated as one molecule in vacuum, in its lowest form found. Molecules are chosen to fill series, and some have never been made.", "series": ["The ions of M(SiH3), in the gas", "The ions of SiX, in the gas", "The ions of SiHₙ(SiH3), in the gas", "The ions of SiMeₙ(SiH3), in the gas", "The ions of Si(SiH3)ₙ, in the gas", "The ions of Si(SiH3)Fₙ, in the gas", "The ions of Si(SiH3)Clₙ, in the gas"], "method": {"structure": "The lowest form found of the neutral, a doublet, from starts that the learned potential OrbMol-v2 proposed. It was relaxed in ωB97X-D3(BJ), in PySCF.", "cross_section": "The binary-encounter-Bethe (BEB) model of Kim and Rudd (Phys. Rev. A 50, 3954), a formula with no fitted constant, on the binding and kinetic energies of Hartree–Fock orbitals from PySCF 2.15.1. Those are in def2-TZVP. The level with the largest share (96%) of the orbital that ωB97X-D3(BJ)'s ion lacks is moved to ωB97M-V's vertical ionisation energy, as is any that lies above that, and the others keep Hartree–Fock's energies, which are often too deep. The rates depend strongly on those levels, so they're rougher than the peak. It's the total over all the ions that a collision gives, but leaves out excitation followed by autoionisation. Orbitals of like energies are listed together. Atoms beyond Ne have that basis uncontracted, and SBKJC core potentials, after Huo and Kim (Chem. Phys. Lett. 319, 576). Ionisation from those cores is left out.", "on_G₀W₀'s_levels": "The same sum, on ωB97X-D3(BJ)'s orbitals in that basis, with their binding energies from PySCF's G₀W₀ (density-fitted, by analytic continuation), and with no level moved. Each estimates a band of the photoelectron spectrum, without spin–orbit coupling, though beyond about 20 eV a real band often breaks up into satellites. Levels that DFT puts deeper than 40 eV only keep DFT's energies, and are marked so. A level's make-up is Löwdin's, in the free atoms' orbitals. Each spin has levels of its own, which only roughly stand for the ion's multiplets.", "dipole_and_polarisability": "ωB97M-V without its VV10 term, in PySCF, with all electrons in x2c-TZVPPall and diffuse functions. The polarisability is the electronic part alone, from the dipole in small static fields."}, "checks_against_measurements": ["On 13 measured peak cross sections of main-group molecules (etchants, CO2 and halides of Si, Ga, Ge and Sn), BEB on Hartree–Fock's levels is off by a mean of 1.54 Å² (20.6%), and it misses the limits that were set beforehand (20% in values, 50% in their differences, and 85% of those with the right sign). Its mean signed error is -9.8%, and its largest is 3.71 Å². Its differences between related molecules are 38% off, and 10 of the 11 that are clearly not zero have the right sign. On those 13, BEB on G₀W₀'s levels is off by 22.7%, and misses the limits too. On 7 more (alcohols, oxides of nitrogen and C2H2), which are too few to judge, the two are off by 12.5% and 20.6%, or 16.1% and 19.5% with a rough value for SiMe4.", "The rates, and the cross sections away from the peak, aren't checked.", "On 240 measured photoelectron bands up to 20 eV, of 50 small closed-shell molecules with no metal (matched in order), G₀W₀ is off by a mean of 0.24 eV (1.6%) and at most 1.0 eV, which passes the limit of 3% that was set beforehand. On 58 measured first bands of closed shells, many with heavy atoms, G₀W₀ is off by a mean of 0.15 eV (1.3%) and at most 0.5 eV, which passes the limit of 3% that was set beforehand. Radicals' aren't checked.", "On 16 measured polarisabilities (of hydrides, halides, three metallocenes and OsO4), ωB97M-V is off by a mean of 0.31 Å³ (3.6%), which passes the limit of 6% that was set beforehand, as do its trends. It had no case like this one, so this counts as unchecked."], "vertical_ionisation_energy_eV": {"ωB97M-V": 7.61, "PBE0-D3(BJ)": 7.88, "r²SCAN-D4": 7.97, "B2GP-PLYP-D3(BJ)": 7.73, "CCSD(T)": 7.78}, "Hartree–Fock_orbitals_[binding_eV,kinetic_eV,electrons]": [[8.2, 11.4, 1, "moved to the ionisation energy"], [9.2, 12.1, 1], [9.5, 12.8, 1], [13.2, 14.2, 4], [14.7, 9.5, 1], [16.3, 9.5, 1], [20.0, 7.8, 2]], "BEB_cross_section_Å²": {"8 eV": 0.0842, "10 eV": 0.697, "12 eV": 1.57, "15 eV": 2.96, "20 eV": 5.2, "30 eV": 7.78, "50 eV": 8.96, "70 eV": 8.67, "100 eV": 7.82, "200 eV": 5.56, "500 eV": 3.0, "1000 eV": 1.76}, "its_peak": {"eV": 52, "Å²": 8.96}, "BEB_rate_coefficient_for_Maxwellian_electrons_m³_per_s": {"kT = 2 eV": {"value": 8.2e-16, "with_the_methods'_highest_and_lowest_ionisation_energies": [7e-16, 8.2e-16]}, "kT = 3 eV": {"value": 4.5e-15, "with_the_methods'_highest_and_lowest_ionisation_energies": [4.1e-15, 4.5e-15]}, "kT = 5 eV": {"value": 2.1e-14, "with_the_methods'_highest_and_lowest_ionisation_energies": [2e-14, 2.1e-14]}, "kT = 10 eV": {"value": 8.5e-14, "with_the_methods'_highest_and_lowest_ionisation_energies": [8.2e-14, 8.5e-14]}}, "on_G₀W₀'s_levels": {"G₀W₀_levels_[binding_eV,kinetic_eV,electrons,make-up]": [[8.0, 11.6, 1, "91% Si 3p"], [9.0, 12.3, 1, "72% Si 3p"], [9.4, 12.6, 1, "73% Si 3p"], [12.6, 14.1, 4, "56% H 1s, 40% Si 3p"], [14.3, 9.3, 1, "63% Si 3s, 24% Si 3p"], [15.1, 9.5, 1, "63% Si 3s, 21% Si 3p"], [18.1, 7.6, 2, "62% Si 3s, 31% H 1s"]], "BEB_cross_section_Å²": {"8 eV": 0.00882, "10 eV": 0.614, "12 eV": 1.48, "15 eV": 3.07, "20 eV": 5.54, "30 eV": 8.26, "50 eV": 9.44, "70 eV": 9.11, "100 eV": 8.19, "200 eV": 5.8, "500 eV": 3.12, "1000 eV": 1.83}, "its_peak": {"eV": 51, "Å²": 9.44}, "BEB_rate_coefficient_for_Maxwellian_electrons_m³_per_s": {"kT = 2 eV": 7.6e-16, "kT = 3 eV": 4.5e-15, "kT = 5 eV": 2.2e-14, "kT = 10 eV": 8.9e-14}, "agreement": "Its first level, at 7.95 eV, is 4% above ωB97M-V's vertical ionisation energy. Its peak is 5% above that on Hartree–Fock's levels, and its rate at kT = 3 eV is 1% below theirs."}, "in_ωB97M-V": {"dipole_moment_D": 0.4, "mean_polarisability_Å³": 10.4}, "atoms_in_ωB97X-D3(BJ)_Å": "Si 0.000 0.000 0.000; Si -0.737 0.523 -2.179; H -1.129 1.943 -2.392; H 0.194 0.138 -3.273; H -1.967 -0.316 -2.306", "run_times": ["ωB97X-D3(BJ) relaxations of a neutral species, with its vibrations, and its single points in four functionals and with spin–orbit coupling, and its ions at that structure, its Hartree–Fock orbitals and its dipole in small fields, in PySCF (5 atoms): 138 s on 4 vCPUs (AMD EPYC).", "ωB97X-D3(BJ) single points of a neutral and its cation, with the neutral's Hartree–Fock orbitals and G0W0 levels, in PySCF (5 atoms): 14 s on 4 vCPUs (AMD EPYC)."]}